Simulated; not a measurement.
{"formula": "PdAg4Au7", "space_group": "P-1", "property": "electric field gradients and quadrupole couplings", "method": {"name": "r²SCAN", "program": "our DFT code", "known_error": "These runs use's own PAW data, which differ from the ground state's."}, "notes": ["The gradients are for atoms at rest. Vzz is the tensor's principal value of largest size. A coupling is the size of eQVzz/h, for the isotope's tabulated quadrupole moment Q (Stone, IAEA, INDC(NDS)-0833, 2021). A site's number counts its element's sites in the structure's order.", "Spin–orbit coupling is left out, which can move the gradients at and beside Au. In our tests it moved some heavy elements' by next to nothing, and Bi's in Bi₂Se₃ by over half."], "caution": "Some of these results are doubtful; see the notes after them.", "values": {"sites": {"Pd": {"Vzz_1e21_V_per_m2": 1.08, "asymmetry": 0.49, "isotope": "105Pd", "quadrupole_coupling_size_MHz": 17.3, "highest_NQR_line_MHz": 4.98}, "Ag1": {"Vzz_1e21_V_per_m2": 1.48, "asymmetry": 0.93}, "Ag2": {"Vzz_1e21_V_per_m2": 1.14, "asymmetry": 0.96}, "Au1": {"Vzz_1e21_V_per_m2": 7.4, "asymmetry": 0.55, "Vzz_axis": "at 31° to its shortest bond (to Ag)", "isotope": "197Au", "quadrupole_coupling_size_MHz": 97.8, "highest_NQR_line_MHz": 51.3}, "Au2": {"Vzz_1e21_V_per_m2": -5.25, "asymmetry": 0.59, "Vzz_axis": "along its bonds to Au and Pd", "isotope": "197Au", "quadrupole_coupling_size_MHz": 69.5, "highest_NQR_line_MHz": 36.7}, "Au3": {"Vzz_1e21_V_per_m2": -3.4, "asymmetry": 0.74, "Vzz_axis": "at 82° to its shortest bond (to Ag)", "isotope": "197Au", "quadrupole_coupling_size_MHz": 45.0, "highest_NQR_line_MHz": 24.5}, "Au4": {"Vzz_1e21_V_per_m2": 4.42, "asymmetry": 0.34, "Vzz_axis": "at 87° to its shortest bond (to Pd)", "isotope": "197Au", "quadrupole_coupling_size_MHz": 58.5, "highest_NQR_line_MHz": 29.8}}}, "structure": {"cell": {"a": 5.003, "b": 5.818, "c": 7.645, "alpha": 79.05, "beta": 70.93, "gamma": 89.91}, "sites": [["Pd", "1a", 0, 0, 0], ["Ag", "2i", 0.0001, 0.1661, 0.3328], ["Ag", "2i", 0.4988, 0.4166, 0.3339], ["Au", "1c", 0, 0.5, 0], ["Au", "2i", 0.0006, 0.6677, 0.3333], ["Au", "2i", 0.4949, 0.0821, 0.6671], ["Au", "2i", 0.4997, 0.2477, 1]], "relaxed_in": "r²SCAN", "starting_structure": "a calculated one from the Alexandria database"}, "ground_state": {"method": "r²SCAN", "program": "our DFT code", "energy_above_hull_meV_per_atom": 0, "magnetic_order": "none"}, "notes_on_the_results": {"notes": ["At Au2, a coarser mesh of k-points changes the gradient by 9%.", "At Au3, a coarser mesh of k-points changes the gradient by 13%.", "At Au4, a coarser mesh of k-points changes the gradient by 9%.", "By Löwdin's projections in our DFT code, Au1's d orbitals hold 9.78 electrons, and dxy + dx²−y² − (dxz + dyz)/2 − dz² is −0.01, with z along the axis of Vzz; Au2's d orbitals hold 9.79 electrons, and dxy + dx²−y² − (dxz + dyz)/2 − dz² is +0.01, with z along the axis of Vzz; Au4's d orbitals hold 9.78 electrons, and dxy + dx²−y² − (dxz + dyz)/2 − dz² is 0.00, with z along the axis of Vzz. These counts move charge from anions to cations, so they compare only between sites with like neighbours, and to about 0.03 electron. A positive imbalance makes Vzz more positive, but uneven p orbitals, which aren't counted, often outweigh it.", "The gradient at Pd is what is left of large parts that cancel. In our repeats of gradients over 0.3 × 10²¹ V/m² that passed our other checks, our DFT code's and VASP's sizes differed by over a quarter at 3 of 36 sites of Pd.", "The gradient at Au1, Au2, Au3 and Au4 is less sure than the known error says. Those of linear gold(I) were 11 to 38% too small, and those of square-planar gold(III) up to 1.9 mm/s off, most of all where the measured one is near zero.", "At Pd, Ag1 and Ag2, a coarser mesh of k-points may change the gradient by up to a quarter, or by 0.04 × 10²¹ V/m² where it is small.", "Where the asymmetry is near 1, Vzz's sign and axis say little."]}, "run_times": {"this_property": ["Our DFT code, r²SCAN single point with electric field gradients (12 atoms, 1,050 k-points): 68 s on 16 vCPUs (Intel Xeon).", "Our DFT code, r²SCAN single point with electric field gradients on a coarser k-mesh as a check (12 atoms, 480 k-points): 56 s on 16 vCPUs (Intel Xeon).", "Our DFT code, r²SCAN single point (12 atoms, 480 k-points): 48 s on 16 vCPUs (AMD EPYC).", "Together these used 46 vCPU-minutes."]}}